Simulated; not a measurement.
{"formula": "Cs3LiCu2Br8", "space_group": "C2/m", "property": "electric field gradients and quadrupole couplings", "method": {"name": "r²SCAN+U+rVV10 (U = 3 eV on Cu)", "program": "dft", "known_error": "In our tests on 74 crystals, none a known magnet or with a U, 83 quadrupole couplings lay typically 10% from the measured ones, but small ones can be far off, and in four salts with nearly degenerate d orbitals Fe's Mössbauer splittings were mostly 1.6 to 3 times too large."}, "notes": ["The gradients are for atoms at rest. Vzz is the tensor's principal value of largest size. A coupling is the size of eQVzz/h, for the isotope's tabulated quadrupole moment Q (Stone, IAEA, INDC(NDS)-0833, 2021). A site's number counts its element's sites in the structure's order.", "The gradients are those of the magnetic state, whose order, uneven filling of the orbitals or slight distortion can give a site a gradient or an asymmetry that the structure's symmetry forbids. Where it makes a site's atoms differ, the largest is given. An NQR line leaves out the hyperfine field of that order, which would split it.", "The remaining notes are on the crystal's structure and ground state.", "In our tests on five chlorides and bromides, the gap in r²SCAN with a U was up to 1.5 eV too narrow.", "r²SCAN+U+rVV10 can choose the wrong magnetic order, or give one to a crystal that really has none.", "With a U, an order of the d orbitals can distort a crystal far more than it really does."], "caution": "Some of these results are doubtful; see the notes after them.", "structure": {"cell": {"a": 12.648, "b": 7.626, "c": 9.737, "beta": 95.52}, "sites": [["Cs", "2a", 0, 0, 0], ["Cs", "4i", 0.3506, 0, 0.6356], ["Li", "2c", 0, 0, 0.5], ["Cu", "4i", 0.3189, 0, 0.2248], ["Br", "4i", 0.1599, 0, 0.3351], ["Br", "4i", 0.3443, 0, 0.9928], ["Br", "8j", 0.0964, 0.2344, 0.6863]], "relaxed_in": "r²SCAN+U+rVV10 (U = 3 eV on Cu)", "starting_structure": "a calculated one from the Alexandria database"}, "values": {"sites": {"Cs1": {"Vzz_1e21_V_per_m2": -4.66, "asymmetry": 0.02, "isotope": "133Cs", "quadrupole_coupling_size_MHz": 0.386, "highest_NQR_line_MHz": 0.083}, "Cs2": {"Vzz_1e21_V_per_m2": -1.5, "asymmetry": 0.43, "isotope": "133Cs", "quadrupole_coupling_size_MHz": 0.124, "highest_NQR_line_MHz": 0.026}, "Li": {"Vzz_1e21_V_per_m2": 0.013, "asymmetry": 0.95, "isotope": "7Li", "quadrupole_coupling_size_MHz": 0.013, "highest_NQR_line_MHz": 0.007}, "Cu": {"Vzz_1e21_V_per_m2": -14.0, "asymmetry": 0.76, "Vzz_axis": "at 62° to its shortest bond (to Br)", "isotope": "63Cu", "quadrupole_coupling_size_MHz": 74.6, "highest_NQR_line_MHz": 40.8}, "Br1": {"Vzz_1e21_V_per_m2": 25.1, "asymmetry": 0.28, "isotope": "79Br", "quadrupole_coupling_size_MHz": 187, "highest_NQR_line_MHz": 94.7}, "Br2": {"Vzz_1e21_V_per_m2": 28.4, "asymmetry": 0.34, "isotope": "79Br", "quadrupole_coupling_size_MHz": 212, "highest_NQR_line_MHz": 108}, "Br3": {"Vzz_1e21_V_per_m2": 25.3, "asymmetry": 0.1, "isotope": "79Br", "quadrupole_coupling_size_MHz": 189, "highest_NQR_line_MHz": 94.7}}}, "ground_state": {"method": "r²SCAN+U+rVV10", "program": "dft", "energy_above_hull_meV_per_atom": 52, "magnetic_order": "antiferromagnetic"}, "notes_on_the_results": {"notes": ["By Löwdin's projections, Cu's d orbitals hold 9.50 electrons, and dxy + dx²−y² − (dxz + dyz)/2 − dz² is −0.41, with z along the axis of Vzz. These counts move charge from anions to cations, so they compare only between sites with like neighbours, and to about 0.03 electron. A positive imbalance makes Vzz more positive, but uneven p orbitals, which aren't counted, often outweigh it.", "Where the asymmetry is near 1, Vzz's sign and axis say little.", "The remaining notes are on the crystal's structure and ground state.", "The crystal's relaxation began in space group P-3m1 with 14 atoms in the primitive cell, and didn't keep that symmetry.", "The electrons with a U may settle in several states, and this is the lowest that a search found in this cell."]}, "run_times": {"this_property": ["r²SCAN+U+rVV10 single point with electric field gradients (28 atoms, 45 k-points, spin-polarised): 63 s on 16 vCPUs (Intel Xeon).", "r²SCAN+U+rVV10 single point (28 atoms, 45 k-points, spin-polarised): 94 s on 16 vCPUs (Intel Xeon).", "Together these used 42 vCPU-minutes."]}}